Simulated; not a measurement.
{"formula": "Hf2Hg", "space_group": "I4/mmm", "property": "optical response and colour of a metal", "method": {"name": "r²SCAN", "program": "dft", "known_error": "In our tests on 21 metals, its reflectance near 633 nm missed the measured one by 4 percentage points in the median, but by 19 to 28 in copper, TiN and AuAl₂, and in an earlier test by 38 in VN."}, "notes": ["The spectrum is that of independent particles, without local fields or spin–orbit coupling. The free electrons' damping isn't calculated, but taken as 0.1 eV. The transitions between bands are smeared by 0.1 eV, and their lifetimes, which would smooth peaks and dips, are left out.", "A reflectance is a flat surface's at normal incidence, and the colour is that of its mirror reflection in daylight. They and ε are means over polarisations. The film is free-standing and has that mean ε, and the sunlight is AM1.5G. The sphere is far smaller than the wavelength, and a value for a range is a mean over photon energy.", "The lowest plasmon is taken as the first energy at which ε₁ rises through zero with an ε₂ under 2, or under 5 if that zero is sharp. The strongest peak of energy loss can lie far higher. Over 8 eV ε₁ often grazes zero, so the plasmon can be many eV wide, and another zero could have counted. Its energy hasn't been tested against measurement."], "structure": {"cell": {"a": 3.343, "c": 11.549}, "sites": [["Hf", "4e", 0, 0, 0.3347], ["Hg", "2a", 0, 0, 0]], "relaxed_in": "r²SCAN", "starting_structure": "a calculated one from the Materials Project"}, "values": {"unscreened_plasma_energy_of_free_electrons_eV": 4.02, "least_unscreened_plasma_energy_over_polarisations_eV": 3.09, "polarisation_of_plasmon_and_onset": "across c", "lowest_plasmon_eV": 13.66, "interband_onset_eV": null, "reflectance_percent": {"450 nm": 52, "550 nm": 48, "633 nm": 50, "650 nm": 50}, "permittivity_at_633_nm": {"ε1": 8.6, "ε2": 20}, "interband_ε2": {"0.5 eV": 10, "0.75 eV": 8.1, "1 eV": 13, "1.25 eV": 20, "1.5 eV": 18, "2 eV": 19, "3 eV": 21, "5 eV": 8.1}, "colour_CIELAB": {"L*": 75, "a*": 1, "b*": -4, "C*": 4}, "sunlight_absorbed_by_an_opaque_piece_percent": 49, "daylight_through_a_10_nm_film_percent": 22, "width_of_hyperbolic_range_eV": 0.0, "absorption_of_a_small_sphere_in_water_um2_per_um3": {"400 to 700 nm": 10, "700 to 1350 nm": 4.5}, "mean_interband_ε2_from_800_to_2500_nm": 14}, "ground_state": {"method": "r²SCAN", "program": "dft", "energy_above_hull_meV_per_atom": 0, "magnetic_order": "none"}, "notes_on_the_results": {"notes": ["The free electrons' plasma energy is 4.02 eV (4.4 across c and 3.1 along c). The plasmon is given for light polarised across c, where the crystal conducts best. That polarisation's ε₁ first rises through zero at 0.86 eV, but with an ε₂ of 7.9 that is too damped to count as a plasmon. The lowest zero that is sharp, or has little loss, is the plasmon at 13.66 eV.", "Up to 8 eV, the mean ε₂ of the transitions between bands has a local peak of 22 at 2.8 eV. For light polarised across c, the ε₂ of the transitions between bands is already over 1 at 0.3 eV, the lowest energy that is looked at, so no onset is given. A clear window, in which it stays under 1 just above the plasmon, is looked for only where the plasmon lies under 5 eV.", "Between 0.5 and 5 eV, a small sphere of it in water absorbs with its most prominent peak at 0.83 eV, where its cross-section for each volume is 8.3 μm² per μm³ and ε is −2.7 + 7.8i for the polarisation that absorbs most. By 5 eV that cross-section has risen further, to 56. The sphere's plasmon needs ε₁ near −3.5 and a small ε₂.", "From 2.87 eV to 3.80 eV, ε₁ is negative for one polarisation and positive for another, and that is the widest of several such stretches. But to count as hyperbolic it has to be larger in size than ε₂ in both, and no such range is 0.05 eV wide. Within that stretch it comes nearest at 3.28 eV, where ε is −5.7 + 16i across c and 4.5 + 15i along c."]}, "run_times": {"this_property": ["r²SCAN single point with independent-particle optics (3 atoms, 972 k-points, 30 empty bands): 7.6 min on 4 vCPUs (AMD EPYC)."]}}